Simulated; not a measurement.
{"formula": "V3PtN", "space_group": "Pmmm", "property": "plasma frequency and Fermi velocity", "method": {"name": "r²SCAN", "program": "The DFT code and BoltzTraP2 26.3.1", "known_error": "In our tests on 28 metals, its plasma frequencies missed the measured ones by 13% in the median and were mostly too high, most of all in the magnets Fe and FeSn, at 1.7 and 2.6 times the measured."}, "notes": ["BoltzTraP2 interpolated the bands from 498 irreducible k-points. The sums over the Fermi surface are at 300 K, without spin–orbit coupling. The plasma frequency is Drude's, unscreened. All electrons are taken to have one mean free path λ, which isn't calculated. Correlations that make electrons heavier are left out.", "These are the figures of the magnetic order that is given, and can change much with that order.", "The remaining notes are on the crystal's structure and ground state.", "r²SCAN can give a metal moments that are too large, or that the real one lacks, and can choose the wrong order."], "caution": "The crystal's structure or ground state is in some doubt; see the notes after the results.", "structure": {"cell": {"a": 2.758, "b": 3.947, "c": 5.55}, "sites": [["V", "1a", 0, 0, 0], ["V", "2t", 0.5, 0.5, 0.2598], ["Pt", "1c", 0, 0, 0.5], ["N", "1e", 0, 0.5, 0]], "relaxed_in": "r²SCAN", "starting_structure": "a calculated one from the Alexandria database"}, "values": {"plasma_frequency_eV": 2.79, "rms_fermi_velocity_1e5_m_per_s": 2.75, "resistivity_times_mean_free_path_1e-16_ohm_m2": 18.6, "lowest_plasma_frequency_eV": 2.61, "highest_plasma_frequency_eV": 2.93, "resistivity_times_mean_free_path_along_best_axis_1e-16_ohm_m2": 16.0, "resistivity_times_mean_free_path_along_worst_axis_1e-16_ohm_m2": 24.3}, "ground_state": {"method": "r²SCAN", "program": "dft", "energy_above_hull_meV_per_atom": 83, "magnetic_order": "antiferromagnetic"}, "notes_on_the_results": {"notes": ["The plasma frequency is 2.93 eV along a, 2.82 along c and 2.61 along b, with a root mean square of 2.79. On their own k-mesh, these sums have 0.48 states per eV and atom at the Fermi level.", "The resistivity times λ is 16.0 × 10⁻¹⁶ Ω m² along a, 17.5 along c and 24.3 along b, with a harmonic mean of 18.6.", "The remaining notes are on the crystal's structure and ground state.", "The crystal lies 83 meV per atom above another structure of this formula, one built by analogy with a form of Mn₃PtN, in space group Pm-3m.", "In its magnetic order, a distortion strains the crystal by up to 0.6%, which is averaged out in the structure that is given."]}, "run_times": {"this_property": ["r²SCAN single point with band energies, 3 runs (10 atoms, 800 k-points, spin-polarised): from 27 s (bands at 176 k-points) to 72 s (bands at 320 k-points) on 16 vCPUs (Intel Xeon), summing to 2.7 min.", "BoltzTraP2, band interpolation and Boltzmann transport, 2 runs (10 atoms, 18 bands): 4 s (176 irreducible k-points) and 5 s (498 irreducible k-points) on 4 vCPUs (AMD EPYC).", "Together these used 43 vCPU-minutes."]}}